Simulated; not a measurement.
{"formula": "Cs3Tm3PuS8", "space_group": "R-3m", "property": "relaxed structure and formation energy", "method": {"name": "r²SCAN+rVV10", "program": "our DFT code", "known_error": "On compounds of Pa to Cm in our tests, with or without rVV10, it missed over 50 measured formation enthalpies by 0.07 to 0.08 eV per atom and 147 volumes by 2.2% on average."}, "notes": ["A learned potential took the relaxation's first steps, and DFT finished it. No distortion of lower symmetry was looked for, except any that an order of spins or orbitals brings, so the crystal may be unstable against one.", "The values with spin–orbit coupling rest on a further run, with no atom moved and the spins started along c. All the others leave it out.", "The hull is built from a list of measured and predicted phases of these elements, in the same method. Most of those were relaxed by a learned potential and then loosely by DFT, which in a few left the potential's cell as it was.", "The density takes Pu's mass number as 244.", "A label such as S1 counts that element's sites, in the structure's order.", "Our list of phases has no other structure of this formula, so none was compared.", "Tm is calculated as trivalent, with its 4f electrons held in the core, so their moment and levels are left out. Its PAW file is pslibrary's, regenerated with an added f projector that was set by agreement with VASP.", "Holding 4f in the core leaves false steps in formation energy from one lanthanide to the next. The energy above the hull mostly cancels these steps. A frozen 4f shell overstates the lanthanides' contraction. In our r²SCAN tests against measured cells, insulators' volumes were typically 2% too large with Pr or Nd and 1 to 2% too small with Dy to Tm, against 0.5% too large with Y, La or Lu. Tm's empty 4f level may really lie below the conduction band, and narrow the gap.", "A partly filled 5f shell has several states in r²SCAN, and a calculation can end in one that is up to 0.1 eV per atom above the lowest, with another gap and another ranking of the magnetic orders.", "The moments on plutonium are the spins alone, without the orbital moment, which opposes the spin and is usually as large or larger. The real moments on plutonium, and their order, may be quite different, or they may vanish.", "Plutonium has no stable isotope, so this crystal is radioactive.", "The formation energy isn't corrected for spin–orbit coupling.", "Its values with spin–orbit coupling are our DFT code's without it, plus the changes that VASP finds in r²SCAN, since our DFT code can't add it with our PAW files that hold 4f electrons in the core.", "r²SCAN+rVV10 can choose the wrong magnetic order, or give one to a crystal that really has none."], "caution": "Some of these results are doubtful; see the notes after them.", "structure": {"cell": {"a": 7.932, "c": 24.352}, "sites": [["Cs", "9d", 0.5, 0, 0.5], ["Tm", "9e", 0.5, 0, 0], ["Pu", "3a", 0, 0, 0], ["S", "6c", 0, 0, 0.2739], ["S", "18h", 0.1664, 0.8336, 0.0593]], "relaxed_in": "r²SCAN+rVV10", "before_relaxation": {"source": "a calculated one from the Alexandria database", "space_group": "R-3m", "cell": {"a": 8.023, "c": 24.575}, "sites": [["Cs", "9d", 0.5, 0, 0.5], ["Tm", "9e", 0.5, 0, 0], ["Pu", "3a", 0, 0, 0], ["S", "6c", 0, 0, 0.2742], ["S", "18h", 0.1654, 0.8346, 0.0585]]}}, "values": {"formation_energy_eV_per_atom": -2.106, "energy_above_hull_meV_per_atom": 5, "band_gap_eV": 0.81, "gap_is_direct": false, "least_direct_gap_eV": 0.95, "density_g_per_cm3": 5.28, "volume_Å3_per_atom": 29.48, "magnetic_order_without_4f_moments": "ferromagnetic", "kind_of_order_is_decided_in_this_method": false, "net_moment_without_4f_moments_μB_per_formula_unit": 4.0, "band_gap_with_spin_orbit_eV": 0.98, "dimensions_of_bonding": 3, "is_polar": false, "nearest_neighbours_Å": {"Pu–S": 2.7, "Tm–S": 2.71, "Cs–S": 3.47}, "neighbours": {"Cs": "6 S at 3.47 Å", "Tm": "6 S at 2.71 Å [TmS₆ octahedron, angles 86 to 94°]", "Pu": "6 S at 2.70 Å [PuS₆ octahedron, angles 86 to 94°]", "S1": "3 Tm at 2.71 Å and 3 Cs at 3.47 Å", "S2": "1 Pu at 2.70 Å, 2 Tm at 2.71 Å and 2 Cs at 3.47 Å"}, "shortest_distances_of_other_pairs_Å": {"Cs–Cs": 3.97, "Tm–Tm": 3.97, "Tm–Pu": 3.97}, "lowest_mixture_of_other_formulas": [{"formula": "CsTmS2", "space_group": "P6_3/mmc", "share_of_atoms": 0.739, "formation_energy_eV_per_atom": -2.178, "structure_is_from": "the Materials Project"}, {"formula": "Pu3S5", "space_group": "Pnma", "share_of_atoms": 0.123, "formation_energy_eV_per_atom": -2.043, "structure_is_by_analogy": true}, {"formula": "CsPu2S6", "space_group": "Immm", "share_of_atoms": 0.092, "formation_energy_eV_per_atom": -1.545, "structure_is_by_analogy": true}, {"formula": "CsTm3S5", "space_group": "Pnma", "share_of_atoms": 0.046, "formation_energy_eV_per_atom": -2.346, "structure_is_by_analogy": true}], "energy_above_that_mixture_meV_per_atom": 5}, "notes_on_the_results": {"notes": ["Through its 6 S, Tm shares edges with 4 Tm and 2 Pu. Through its 6 S, Pu shares edges with 6 Tm. That count leaves out Cs.", "The formation energy is relative to bcc Cs, hcp Tm (taken without spin, though weak 5d moments would lower that metal by about 25 meV per atom in r²SCAN with 4f frozen), distorted δ-Pu (not its usual form, antiferromagnetic in r²SCAN+rVV10, unlike the real metal) and orthorhombic S₈.", "The magnetic order is undecided, since the lowest states are too close to rank with confidence.", "The gap depends on the order: in r²SCAN+rVV10 and on the same k-points, another state, with opposed spins and no net moment, has a gap that is 0.14 eV wider.", "The band gap is indirect, from Γ to the zone-boundary point k = (0, 0.5, 1). Both edges of the gap belong to the majority spin. The least direct gap within one spin lies at the zone-boundary point k = (0, 0.5, 1). r²SCAN puts the filled 5f levels of plutonium too high and the empty ones too low, so the real gap may be much wider than r²SCAN's. Here k is in the reciprocal axes of the conventional cell.", "In VASP's r²SCAN, the gap with spin–orbit coupling is 0.91 eV, against 0.74 eV without it. Its band edges weren't searched for again with spin–orbit coupling, so its gap with that may be too wide."]}, "run_times": {"relaxation_and_ground_state": ["The learned potential PET-OMat, first guess at the structure, which DFT may not use (15 atoms): 11 s on 4 vCPUs (AMD EPYC).", "Our DFT code, r²SCAN+rVV10 single point, 4 runs (15 atoms, spin-polarised): from 64 s (25 k-points, light settings) to 5.6 min (25 k-points) on 4 vCPUs (Intel Xeon), summing to 9.3 min.", "Our DFT code, r²SCAN+rVV10 single point, 9 runs (spin-polarised): from 37 s (15 atoms, 96 k-points) to 3.8 min (30 atoms, 48 k-points) on 16 vCPUs, summing to 15 min.", "Our DFT code, r²SCAN+rVV10 relaxation, 2 runs (spin-polarised, 5 steps): 3.6 min (15 atoms, 50 k-points) and 4.9 min (30 atoms, 24 k-points) on 16 vCPUs (Intel Xeon).", "Our DFT code, r²SCAN+rVV10 single point with band energies, 2 runs (15 atoms, 96 k-points, spin-polarised): 74 s (bands at 10 k-points) and 2.0 min (bands at 86 k-points) on 16 vCPUs (Intel Xeon)."]}}